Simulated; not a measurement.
{"step": "Rh(MeCp)(chd)* + O* → Rh(cyclo[C(CH2)CHCHCHCH])(chd)* + OH*", "abbreviations": {"MeCp": "methylcyclopentadienyl, C6H7", "chd": "1,3-cyclohexadiene, C6H8"}, "face": "Rh(111)", "about": "Part of a network of reactions for the thermal atomic layer deposition of Rh on itself. The slab was cut from the crystal at rev-vdW-DF2's lattice (a = 3.811 Å), and is 6.6 Å thick, with its lowest 50% of atoms held. In rev-vdW-DF2's tests of this slab with Cl, CO and an adatom, a finer k-mesh than the energies' moved an energy of adsorption by up to 0.01 eV (0.6%), a wider cell (where the site was the same) by 0.04 eV (2.1%), and more held layers by 0.06 eV (3.0%), where the percentages are of those energies' mean size. The clean slab has no moment in rev-vdW-DF2, but r²SCAN+rVV10 has a magnetic state that is 3 meV an atom lower, which isn't used.", "method": "Plane-wave PAW DFT in our DFT code. rev-vdW-DF2 made the structures and vibrations, from starts that learned potentials proposed, and r²SCAN+rVV10, optB88-vdW and RPBE are single points on those structures. optB88-vdW is close kin to rev-vdW-DF2, so their agreement shows little, and RPBE has no dispersion, so it binds large fragments too weakly. A star marks what is adsorbed. Each fragment is alone in its cell on a clean face, where a film that grows is crowded and rough. Energies are electronic, with no zero-point energy unless they say so. The slab is Rh100, with its lowest 50 atoms held, in a cell of 1.57 nm² by 27.5 Å, with a dipole correction. Its k-mesh is 2×2 shifted for structures and 3×3 for energies, which are extrapolated from a Gaussian smearing of 0.2 eV. Each energy had a search for lower electronic states. rev-vdW-DF2's also tested for a magnet, and the other methods have spin only where it found one. Wavenumbers are with the slab held still, so by the reduced mass the stretch of a bond to one of its atoms is too low, by up to about half where that atom is much the lighter. Reactants and products are each at their lowest found, and apart, from runs that aren't among those timed here. For a metal complex that any cycle doses, a whole silane, H2, O2, O3 and N2O, that is only among the forms in which it lands from the gas. Atoms count as bonded within 1.22 times the sum of their covalent radii plus 0.1 Å, and hollows of different stacking aren't told apart.", "search": "The learned potential PET-MAD began 18 scans and 40 guesses with the bonds half made, and refined the lowest, which it also tried at 24 other places. Another learned potential climbed from 32 copies of the lowest tops. DFT tried 2 of the lowest paths, and a lower one may exist. Moves between sites and conformers are taken to be faster than the step. One calculator jumped between all these structures, which is the likely cause of any warning on its trajectory's energy.", "known_errors": ["Against 15 barriers of small molecules on Ru, Rh, Ir and NiAl, derived from measurements (three are those of functionals that match molecular beams, one of them RPBE), the mean absolute error was 0.41 eV (46% of the mean size) in rev-vdW-DF2, 0.50 (55%) in r²SCAN+rVV10, 0.35 (39%) in optB88-vdW and 0.16 (18%) in RPBE. On average rev-vdW-DF2 put the 7 from the gas 0.56 eV (77%) too low, the 5 splittings on the surface 0.29 eV (31%) too low and the 3 recombinations 0.28 eV (22%) too high. In rev-vdW-DF2, 29 differences between them of over 0.2 eV (0.87 on average) were 58% off, and 86% had the right sign. So rev-vdW-DF2 missed our pass mark (0.2 eV and 25%, with differences under 50% off and 85% right in sign). RPBE met it. Trends between faces are barely tested. No measured case had a halogen, a precursor or a large ligand, or was on Mo or a silicide.", "In all 26 whole reactions that were checked against tabulated enthalpies (of metal halides, carbonyls and RuO₄), all four methods put the way from the gaseous precursor to the film too far uphill, by a mean 1.6 to 1.9 eV a molecule (47% to 57% of the mean size). Their spread doesn't show this error, and how it's shared among the steps is unknown.", "A random 162 steps were searched again on PET-MAD alone, about three times as hard and from another seed. In rev-vdW-DF2 its top was over 0.1 eV lower (about 14% of a typical barrier) in 24, and that much higher in 11. Only 10 of the lower ones were converged saddles that lead to the products, and those were at most 0.5 eV lower.", "As a test of the program alone, VASP made r²SCAN+rVV10 single points on the same structures for 1099 steps of smaller fragments without spin. Its barriers differed from our DFT code's by a mean 0.004 eV (0.6% of their mean size), and by at most 0.03."], "outcome": "The top is a saddle that was converged on DFT's forces, with a negative curvature along its mode. DFT relaxations from its two sides gave the structures before and after it. Those could stop at 0.05 eV/Å, so either may be a shelf and no true minimum.", "top_above_the_reactants_eV": {"rev-vdW-DF2": 1.08, "r²SCAN+rVV10": 1.11, "optB88-vdW": 1.16, "RPBE": 1.27, "range": "0.19 eV, 16% of their mean size (0.08 eV without RPBE)"}, "reaction_energy_eV": {"rev-vdW-DF2": -1.95, "r²SCAN+rVV10": -2.26, "optB88-vdW": -1.91, "RPBE": -0.74, "range": "1.52 eV, 89% of their mean size (0.35 eV without RPBE)", "signs": "agree"}, "rates": {"about": "By transition-state theory, at kT/h over the highest in free energy of the top and the two sides, with no tunnelling, diffusion or count of equivalent paths. Where two fragments meet, a constant is per site, and is to be multiplied by both coverages. The adsorbate's atoms vibrate harmonically on a rigid slab, with imaginary modes and those under 50 cm⁻¹ raised to that, which understates the entropy of what is loosely bound.", "°C": [200, 300, 400], "forward": {"rev-vdW-DF2_zero_point_change_to_the_top_eV": -0.14, "rev-vdW-DF2_prefactor_over_the_top_at_300_°C_per_s": "2.4e+12", "log10_rate_constant_per_s": {"rev-vdW-DF2": [2.3, 4.1, 5.4], "r²SCAN+rVV10": [2.1, 3.9, 5.2], "optB88-vdW": [1.5, 3.4, 4.8], "RPBE": [0.3, 2.4, 4.0], "range": [2.0, 1.7, 1.4], "range_without_RPBE": [0.8, 0.7, 0.6]}}, "backward": {"rev-vdW-DF2_zero_point_change_to_the_top_eV": -0.08, "rev-vdW-DF2_prefactor_over_the_top_at_300_°C_per_s": "1.5e+14", "log10_rate_constant_per_s": {"rev-vdW-DF2": [-17.3, -11.8, -7.9], "r²SCAN+rVV10": [-20.8, -14.6, -10.3], "optB88-vdW": [-17.7, -12.1, -8.1], "RPBE": [-6.4, -2.8, -0.2], "range": [14.4, 11.8, 10.1], "range_without_RPBE": [3.5, 2.8, 2.4]}}}, "in_rev-vdW-DF2": {"apart": {"Rh(MeCp)(chd)*": "C to 1 Rh (×4)", "O*": "O to 3 Rh", "Rh(cyclo[C(CH2)CHCHCHCH])(chd)*": "Rh to 3 Rh; C to 1 Rh (×7)", "OH*": "O to 3 Rh"}, "along_the_path": {"before": {"eV_against_the_top_on_the_structures_mesh": -1.07, "parting_C2–H4_Å": 1.12, "forming_H4–O29_Å": 3.35, "bonded": "C to 1 Rh (×4); O to 3 Rh"}, "top": {"eV_against_the_top_on_the_structures_mesh": 0.0, "parting_C2–H4_Å": 1.35, "forming_H4–O29_Å": 1.4, "bonded": "C to 1 Rh (×5); H to 1 Rh; O to 2 Rh"}, "after": {"eV_against_the_top_on_the_structures_mesh": -1.05, "parting_C2–H4_Å": 2.45, "forming_H4–O29_Å": 0.97, "bonded": "C to 1 Rh (×6); O to 2 Rh"}}, "at_the_top": {"bonds_to_the_slab_Å": {"C2–Rh(s)": [2.37], "H4–Rh(s)": [1.97], "C7–Rh(s)": [2.24], "C9–Rh(s)": [2.27], "C11–Rh(s)": [2.46], "C13–Rh(s)": [2.26], "O29–Rh(s)": [2.01, 2.01]}, "own_bonds_Å": {"C2–H4": 1.35, "Rh1–C6": 2.26, "C2–C6": 1.48, "Rh1–C7": 2.37, "C6–C7": 1.47, "Rh1–C9": 2.36, "C7–C9": 1.47, "Rh1–C11": 2.23, "C9–C11": 1.46, "Rh1–C13": 2.29, "C6–C13": 1.47, "C11–C13": 1.47, "Rh1–C15": 2.11, "Rh1–C17": 2.11, "C15–C17": 1.44, "Rh1–C19": 2.15, "C17–C19": 1.43, "C19–C21": 1.51, "C21–C24": 1.54, "Rh1–C27": 2.15, "C15–C27": 1.43, "C24–C27": 1.51}, "bader_charge_e": -0.49, "bader_charges_e": {"Rh1": 0.46, "C2": -0.19, "C6": -0.09, "C7": -0.15, "C9": -0.13, "C11": -0.15, "C13": -0.17, "C15": -0.08, "C17": -0.08, "C19": -0.07, "C21": 0.06, "C24": 0.06, "C27": -0.07, "O29": -0.84}, "work_function_eV": {"clean": 5.42, "with_it": 3.88}, "d_band_centre_of_the_bonded_atoms_when_clean_eV": -1.77, "largest_move_of_a_slab_atom_Å": 0.13, "wavenumbers_cm-1": "1421i 29 36 47 57 80 92 106 120 128 169 213 242 278 292 309 317 335 364 367 424 436 473 498 513 539 553 567 590 627 711 737 750 775 777 810 825 830 842 862 869 892 920 927 942 946 972 979 996 999 1002 1051 1106 1130 1146 1166 1168 1189 1222 1249 1251 1280 1293 1303 1323 1340 1380 1392 1407 1415 1447 1449 1473 2902 2911 2914 2958 2978 3020 3039 3045 3078 3081 3084 3093 3096 3110", "structure_Å": "Rh1 0.00 0.00 4.23; C2 -0.18 -2.73 2.43; H3 0.40 -3.11 3.29; H4 0.75 -3.48 1.78; H5 -1.21 -3.11 2.53; C6 -0.11 -1.26 2.35; C7 -1.25 -0.35 2.24; H8 -2.26 -0.61 2.54; C9 -0.73 1.04 2.24; H10 -1.33 1.90 2.52; C11 0.72 0.95 2.34; H12 1.41 1.78 2.52; C13 1.12 -0.46 2.28; H14 2.11 -0.83 2.53; C15 -0.89 -0.31 6.12; H16 -1.98 -0.39 6.20; C17 -0.24 0.97 6.09; H18 -0.81 1.90 6.15; C19 1.16 0.92 5.79; H20 1.64 1.87 5.54; C21 2.05 -0.14 6.38; H22 2.99 -0.19 5.80; H23 2.34 0.16 7.40; C24 1.36 -1.52 6.39; H25 1.93 -2.24 5.79; H26 1.32 -1.93 7.41; C27 -0.05 -1.42 5.84; H28 -0.55 -2.38 5.63; O29 1.92 -4.20 1.55; Rh(s) -0.16 -3.06 0.08; Rh(s) -1.49 -0.72 0.04; Rh(s) -0.11 1.62 0.13; Rh(s) 1.28 -0.71 0.04; Rh(s) 1.26 -5.40 0.08; Rh(s) 2.64 -3.08 0.05"}}, "notes": ["Rh(MeCp)(chd)* is taken as it lands from the gas, with no full bond from its Rh to the slab. A form with one may be much lower, and may be the one in which it lands on another face.", "Whatever has over nine atoms other than H is in a wider cell than the rest. Each energy is taken against its own cell's clean slab."], "doubts": ["Some of these results are doubtful; see the notes after them."], "notes_on_the_results": {"doubts": ["Rh(cyclo[C(CH2)CHCHCHCH])(chd)* has a ring that lies on the slab, and holds its Rh by only one carbon, so it's well on the way to splitting."]}, "run_times": ["a search for a fragment's poses with the learned potential PET-MAD (128 atoms): 1,132 s on 16 vCPUs (AMD EPYC).", "a search for a step's saddles with the learned potential PET-MAD (129 atoms): 2,282 s on 16 vCPUs (AMD EPYC).", "rev-vdW-DF2 search for a saddle and its ends in our DFT code, with the learned potential PET-MAD choosing the steps (129 atoms): 1,673 s on 16 vCPUs (AMD EPYC).", "rev-vdW-DF2 relaxation of a slab in our DFT code (100 atoms): 59 s on 16 vCPUs (AMD EPYC).", "rev-vdW-DF2 single point on a slab in our DFT code, with a search for lower electronic states, 3 runs (100 to 129 atoms): 39 to 1,026 s each on 16 vCPUs (AMD EPYC).", "r²SCAN+rVV10 single point on a slab in our DFT code, with a search for lower electronic states, 2 runs (100 to 129 atoms): 298 to 515 s each on 16 vCPUs (AMD EPYC).", "optB88-vdW single point on a slab in our DFT code, with a search for lower electronic states, 2 runs (100 to 129 atoms): 86 to 189 s each on 16 vCPUs (AMD EPYC).", "RPBE single point on a slab in our DFT code, with a search for lower electronic states, 2 runs (100 to 129 atoms): 68 to 87 s each on 16 vCPUs (AMD EPYC).", "searches for saddles and their ends with a learned potential, and not DFT (129 atoms): 14 s on one shared H100.", "rev-vdW-DF2 force constants of an adsorbate by finite differences in our DFT code, 5 runs (129 atoms): 1,492 to 2,181 s each on 16 vCPUs (AMD EPYC, Intel Xeon)."]}